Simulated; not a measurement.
{"formula": "SrPdCuGa2", "space_group": "P4/nmm", "property": "electric field gradients and quadrupole couplings", "method": {"name": "r²SCAN", "program": "our DFT code", "known_error": "In our tests on 74 crystals, 83 quadrupole couplings of various elements lay typically 10% from the measured ones, and within 25% four times in five, though small ones can be far off."}, "notes": ["The gradients are for atoms at rest. Vzz is the tensor's principal value of largest size. A coupling is the size of eQVzz/h, for the isotope's tabulated quadrupole moment Q (Stone, IAEA, INDC(NDS)-0833, 2021). A site's number counts its element's sites in the structure's order.", "The gradient at Pd is what is left of large parts that cancel. In our repeats of gradients over 0.3 × 10²¹ V/m² that passed our other checks, our DFT code's and VASP's sizes differed by over a quarter at 3 of 36 sites of Pd and 12 of 55 of Pt."], "caution": "Some of these results are doubtful; see the notes after them.", "structure": {"origin_choice": 2, "cell": {"a": 4.24, "c": 10.651}, "sites": [["Sr", "2c", 0.25, 0.25, 0.2558], ["Pd", "2a", 0.75, 0.25, 0], ["Cu", "2c", 0.25, 0.25, 0.6279], ["Ga", "2b", 0.75, 0.25, 0.5], ["Ga", "2c", 0.25, 0.25, 0.8691]], "relaxed_in": "r²SCAN", "starting_structure": "a calculated one from the Open Quantum Materials Database"}, "values": {"sites": {"Sr": {"Vzz_1e21_V_per_m2": -0.36, "asymmetry": 0.0, "isotope": "87Sr", "quadrupole_coupling_size_MHz": 2.65, "highest_NQR_line_MHz": 0.442}, "Pd": {"Vzz_1e21_V_per_m2": 2.18, "asymmetry": 0.0, "isotope": "105Pd", "quadrupole_coupling_size_MHz": 34.7, "highest_NQR_line_MHz": 10.4}, "Cu": {"Vzz_1e21_V_per_m2": -0.91, "asymmetry": 0.0, "Vzz_axis": "along c (towards a neighbouring Ga)", "isotope": "63Cu", "quadrupole_coupling_size_MHz": 4.85, "highest_NQR_line_MHz": 2.43}, "Ga1": {"Vzz_1e21_V_per_m2": -4.99, "asymmetry": 0.0, "isotope": "69Ga", "quadrupole_coupling_size_MHz": 20.6, "highest_NQR_line_MHz": 10.3}, "Ga2": {"Vzz_1e21_V_per_m2": -3.63, "asymmetry": 0.0, "isotope": "69Ga", "quadrupole_coupling_size_MHz": 15.0, "highest_NQR_line_MHz": 7.5}}}, "ground_state": {"method": "r²SCAN", "program": "our DFT code", "energy_above_hull_meV_per_atom": 35, "magnetic_order": "none"}, "notes_on_the_results": {"notes": ["By Löwdin's projections, Cu's d orbitals hold 9.70 electrons, and dxy + dx²−y² − (dxz + dyz)/2 − dz² is −0.02, with z along the axis of Vzz. These counts move charge from anions to cations, so they compare only between sites with like neighbours, and to about 0.03 electron. A positive imbalance makes Vzz more positive, but uneven p orbitals, which aren't counted, often outweigh it.", "At Sr, Pd, Ga1 and Ga2, a coarser mesh of k-points may change the gradient by up to a quarter, or by 0.04 × 10²¹ V/m² where it is small."]}, "run_times": {"this_property": ["Our DFT code, r²SCAN single point with electric field gradients (10 atoms, 2,000 k-points): 21 s on 16 vCPUs (AMD EPYC).", "Our DFT code, r²SCAN single point with electric field gradients (10 atoms, 968 k-points): 39 s on 4 vCPUs (AMD EPYC).", "Our DFT code, r²SCAN single point (10 atoms, 432 k-points): 31 s on 4 vCPUs (AMD EPYC).", "Together these used 10 vCPU-minutes."]}}